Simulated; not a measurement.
{"formula": "Zr2SbS", "space_group": "R3m", "property": "plasma frequency and Fermi velocity", "method": {"name": "r²SCAN", "program": "The DFT code and BoltzTraP2 26.3.1", "known_error": "In our tests on 28 metals, its plasma frequencies missed the measured ones by 13% in the median and were mostly too high, most of all in the magnets Fe and FeSn, at 1.7 and 2.6 times the measured."}, "notes": ["BoltzTraP2 interpolated the bands from 290 irreducible k-points. The sums over the Fermi surface are at 300 K, without spin–orbit coupling. The plasma frequency is Drude's, unscreened. All electrons are taken to have one mean free path λ, which isn't calculated. Correlations that make electrons heavier are left out."], "values": {"plasma_frequency_eV": 4.57, "rms_fermi_velocity_1e5_m_per_s": 5.3, "resistivity_times_mean_free_path_1e-16_ohm_m2": 13.3, "lowest_plasma_frequency_eV": 4.54, "highest_plasma_frequency_eV": 4.63, "resistivity_times_mean_free_path_along_best_axis_1e-16_ohm_m2": 12.9, "resistivity_times_mean_free_path_along_worst_axis_1e-16_ohm_m2": 13.5}, "structure": {"cell": {"a": 3.785, "c": 20.217}, "sites": [["Zr", "3a", 0, 0, 0], ["Zr", "3a", 0, 0, 0.1982], ["Sb", "3a", 0, 0, 0.4313], ["S", "3a", 0, 0, 0.5999]], "relaxed_in": "r²SCAN", "starting_structure": "a calculated one from the Alexandria database"}, "ground_state": {"method": "r²SCAN", "program": "dft", "energy_above_hull_meV_per_atom": 114, "magnetic_order": "none"}, "notes_on_the_results": {"notes": ["The plasma frequency is 4.54 eV in the ab plane and 4.63 along c, with a root mean square of 4.57. On their own k-mesh, these sums have 0.59 states per eV and atom at the Fermi level.", "The resistivity times λ is 13.5 × 10⁻¹⁶ Ω m² in the ab plane and 12.9 along c, with a harmonic mean of 13.3."]}, "run_times": {"this_property": ["r²SCAN single point with band energies, 3 runs (4 atoms, 578 k-points): from 7 s (bands at 98 k-points) to 13 s (bands at 320 k-points) on 4 vCPUs (AMD EPYC), summing to 32 s.", "BoltzTraP2, band interpolation and Boltzmann transport, 2 runs (4 atoms, 3 bands): 4 s (98 irreducible k-points) and 5 s (290 irreducible k-points) on 4 vCPUs (AMD EPYC).", "Together these used 2.7 vCPU-minutes."]}}